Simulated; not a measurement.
{"formula": "Sm(NH2SO3)3·2H2O", "space_group": "P-1", "property": "Bader charges", "method": {"name": "r²SCAN+rVV10, with Bader's analysis of the density", "program": "our DFT code", "known_error": "In our tests on ten compounds of lanthanides with 4f in the core, our DFT code's charge on the lanthanide was 0.03 to 0.08 e higher than VASP's, and no other element's differed by more."}, "notes": ["Sites are numbered by element in the order of the structure's list, and are given only where an element's atoms differ by 0.05 e or more.", "A Bader charge is not an oxidation state: in a salt it's usually smaller, and in an alloy it also counts how the atoms share the space.", "Our own script averages the atoms' charges, and gives any maximum of the density on a bond between two like atoms of a non-metal or metalloid to those atoms.", "The remaining notes are on the crystal's structure and ground state.", "Sm is calculated as trivalent, with its 4f electrons held in the core, so their moment and levels are left out. Its PAW file is pslibrary's, regenerated with an added f projector that was set by agreement with VASP.", "Sm's empty 4f level may really lie below the conduction band, and narrow the gap.", "The gap in r²SCAN+rVV10 is usually too narrow, unless a real 4f level lies inside it."], "values": {"mean_charges_e": {"Sm": 2.4, "N": -1.38, "H": 0.54, "S": 3.92, "O": -1.4}, "charges_of_unlike_sites_e": {"N1": -1.4, "N2": -1.39, "N3": -1.34, "H1": 0.48, "H2": 0.48, "H3": 0.47, "H4": 0.63, "H5": 0.63, "H6": 0.64, "H7": 0.48, "H8": 0.45, "H9": 0.46, "H10": 0.64, "O1": -1.42, "O2": -1.43, "O3": -1.41, "O4": -1.43, "O5": -1.43, "O6": -1.41, "O7": -1.28, "O8": -1.43, "O9": -1.28, "O10": -1.42, "O11": -1.43}, "mean_basin_volumes_Å3": {"Sm": 14.6, "N": 15.0, "H": 2.6, "S": 3.9, "O": 16.2}}, "structure": {"cell": {"a": 7.733, "b": 8.908, "c": 9.094, "alpha": 117.66, "beta": 94.5, "gamma": 92.37}, "sites": [["Sm", "2i", 0.2227, 0.3773, 0.215], ["N", "2i", 0.2173, 0.9122, 0.254], ["N", "2i", 0.2326, 0.3302, 0.6946], ["N", "2i", 0.3209, 0.8665, 0.738], ["H", "2i", 0.1209, 0.9732, 0.3247], ["H", "2i", 0.1311, 0.2427, 0.6232], ["H", "2i", 0.1923, 0.4498, 0.7501], ["H", "2i", 0.2791, 0.0231, 0.1391], ["H", "2i", 0.3013, 0.0236, 0.9652], ["H", "2i", 0.3267, 0.3257, 0.8794], ["H", "2i", 0.3184, 0.9007, 0.3267], ["H", "2i", 0.3874, 0.7858, 0.7674], ["H", "2i", 0.3956, 0.9036, 0.6709], ["H", "2i", 0.5068, 0.3469, 0.9895], ["S", "2i", 0.1369, 0.7651, 0.6206], ["S", "2i", 0.1393, 0.7234, 0.1044], ["S", "2i", 0.3944, 0.3226, 0.5843], ["O", "2i", 0.0297, 0.2457, 0.9546], ["O", "2i", 0.0345, 0.7374, 0.7359], ["O", "2i", 0.0663, 0.88, 0.5638], ["O", "2i", 0.1202, 0.6058, 0.1754], ["O", "2i", 0.1737, 0.602, 0.4845], ["O", "2i", 0.2643, 0.6724, 0.9823], ["O", "2i", 0.3079, 0.0951, 0.0866], ["O", "2i", 0.323, 0.2884, 0.4169], ["O", "2i", 0.3806, 0.3439, 0.989], ["O", "2i", 0.4942, 0.1859, 0.5775], ["O", "2i", 0.4871, 0.4926, 0.6797]], "relaxed_in": "r²SCAN+rVV10", "starting_structure": "a calculated one from the Materials Project"}, "ground_state": {"method": "r²SCAN+rVV10", "program": "our DFT code", "energy_above_hull_meV_per_atom": 70, "magnetic_order_without_4f_moments": "none"}, "run_times": {"this_property": ["Our DFT code, r²SCAN+rVV10 single point with Bader charges (56 atoms, 80 k-points): 45 s on 16 vCPUs (AMD EPYC)."]}}